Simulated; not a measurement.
{"formula": "Tl2AcBiS4", "space_group": "P2/m", "property": "band gap", "method": {"name": "HSE06, without phonons or spin–orbit coupling, but for the values that name the coupling", "program": "dft", "known_error": "In our tests on 56 compounds of Tl, Pb or Bi, HSE06 without spin–orbit coupling missed the measured gap by 0.5 eV on average, and was usually too wide."}, "notes": ["The change that spin–orbit coupling makes to the gap is from HSE06 made self-consistent with it.", "The gap with the coupling is the one to compare with measurement.", "In our tests on 16 gaps under 4 eV, HSE06 with the coupling was 0.2 eV narrower than measured on average, and it can be 1 eV narrower in an ionic crystal.", "Coordinates of k are in the reciprocal axes of the conventional cell.", "The remaining notes are on the crystal's structure and ground state.", "The ground state's two gaps alone don't show whether spin–orbit coupling has inverted the bands."], "values": {"band_gap_eV": 1.28, "gap_type": "indirect", "valence_top_at": "zone-boundary point k = (0, 0, 0.5)", "conduction_bottom_at": "Γ", "least_direct_gap_eV": 1.61, "least_direct_gap_at": "Γ", "band_gap_with_spin_orbit_eV": 0.72, "least_direct_gap_with_spin_orbit_eV": 1.01}, "structure": {"cell": {"a": 7.352, "b": 4.259, "c": 7.765, "beta": 108.54}, "sites": [["Tl", "1a", 0, 0, 0], ["Tl", "1e", 0.5, 0.5, 0], ["Bi", "1f", 0, 0.5, 0.5], ["Ac", "1g", 0.5, 0, 0.5], ["S", "2m", 0.2278, 0, 0.7119], ["S", "2n", 0.2504, 0.5, 0.285]], "relaxed_in": "r²SCAN+rVV10", "starting_structure": "a calculated one from the Alexandria database"}, "ground_state": {"method": "r²SCAN+rVV10", "program": "dft", "energy_above_hull_meV_per_atom": 41, "band_gap_eV": 0.96, "band_gap_with_spin_orbit_eV": 0.42, "magnetic_order": "none"}, "run_times": {"this_property": ["HSE06 single point with band energies, 3 runs (8 atoms): from 12 s (24 k-points, bands at 7 k-points) to 15 s (72 k-points, bands at 6 k-points) on 16 vCPUs (AMD EPYC), summing to 41 s.", "HSE06+SOC single point with band energies (8 atoms, 45 k-points, bands at 1 k-point): 6.6 min on 32 vCPUs (Intel Xeon).", "Together these used 3.7 vCPU-hours."]}}